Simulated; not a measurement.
{"formula": "Cs2OsO2Cl4", "space_group": "I4/mmm", "property": "band gap under pressure", "method": {"name": "r²SCAN+rVV10, from cells of slightly less and more volume with the shape and atoms relaxed, at 0 K", "program": "dft", "known_error": "In our tests of r²SCAN on nine mostly stiff crystals without moments, the gap's dE/d ln V was on average 1.0 eV from the measured one and its dE/dP 7 meV per GPa, though a soft crystal's error per GPa can be many times that."}, "notes": ["The slopes leave out spin–orbit coupling, which can change them.", "The remaining notes are on the crystal's structure and ground state.", "The gap in r²SCAN+rVV10 is typically 20 to 30% too narrow, by our tests."], "caution": "Some of these results are doubtful; see the notes after them.", "values": {"gap_slope_with_pressure_meV_per_GPa": -143, "gap_slope_with_log_volume_eV": 2.08, "least_direct_gap_slope_with_log_volume_eV": 2.08, "hydrostatic_bulk_modulus_GPa": 14.5}, "structure": {"cell": {"a": 7.041, "c": 9.951}, "sites": [["Cs", "4d", 0, 0.5, 0.25], ["Os", "2a", 0, 0, 0], ["O", "4e", 0, 0, 0.1745], ["Cl", "8h", 0.241, 0.241, 0]], "relaxed_in": "r²SCAN+rVV10", "starting_structure": "a calculated one, made by putting other elements into a structure from the Materials Project or the Crystallography Open Database and relaxing it with the learned potential PET-OMat"}, "ground_state": {"method": "r²SCAN+rVV10", "program": "dft", "energy_above_hull_meV_per_atom": 3, "band_gap_eV": 1.83, "band_gap_with_spin_orbit_eV": 1.77, "magnetic_order": "none"}, "notes_on_the_results": {"notes": ["With 2% less and more volume (steps of 0.02 in ln V), and the shape and atoms relaxed, the pressure changes by +0.31 and −0.27 GPa, which is a bulk modulus of 14.5 GPa. Each 1% of volume changes a by 0.39% and c by 0.21%.", "The r²SCAN+rVV10 gap changes by −43 meV when squeezed and by +40 meV when stretched, so dE/d ln V is 2.08 eV and dE/dP is −143.3 meV per GPa.", "The gap stays direct, so the least direct gap has nearly the same slope.", "Its elastic constants didn't settle whether the structure is mechanically stable, and these results are for it with its symmetry kept."]}, "run_times": {"this_property": ["r²SCAN+rVV10 relaxation in a fixed cell, 7 runs (9 atoms, 192 k-points): from 7 s (1 step) to 56 s (4 steps) on 16 vCPUs (Intel Xeon), summing to 2.5 min.", "r²SCAN+rVV10 single point with band energies, 3 runs (9 atoms, 75 k-points, bands at 32 k-points): 14 s each on 4 vCPUs (Intel Xeon), summing to 42 s.", "Together these used 43 vCPU-minutes."]}}